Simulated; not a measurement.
{"formula": "KCuPuTeS2", "space_group": "P2_1/m", "property": "orbital make-up of the electronic states", "method": {"name": "r²SCAN+rVV10, with Löwdin's projections of the states", "program": "our DFT code", "known_error": "In our tests on 61 crystals, our DFT code and VASP agreed within 0.05 eV on a centre and 1 point on a share nine times in ten, but another choice of orbitals often changes a share by 10 to 60% of itself, and typically moves a centre by 0.1 eV, or by 0.3 for an early metal's d and 0.7 for a metal's p."}, "notes": ["Our DFT code projects the states on free atoms' orbitals, made orthogonal by Löwdin's method, and our own script averages over energy, so counts and shares are approximate.", "A shell's centre is the mean energy of the middle 80% of its filled states, over all its element's atoms, and its marks are the means around their 10% and 90% points. Its count includes its share of the bonds, so a formally empty shell has one too.", "In reality the 5f states of Pu are much changed by spin–orbit coupling and by correlation, which are left out, so their figures are only a rough guide.", "Densities of states are of both spins, and are converged to about 5%, except beside narrow peaks and in dips. Those at the Fermi level are averaged over about 0.1 eV, so beside a steep edge they take in its tail.", "The empty d shell of K isn't projected on, though those of Ca, Sr and Ba are. So the other atoms' figures take in part of that weight, and can read up to about a fifth higher than they would beside one of those three.", "The rest of the states lies in shells that aren't named, such as most elements' outer s, or in no orbital, as between the atoms. Most metals' empty p shells aren't projected on, so their neighbours' counts and shares take in part of that weight.", "The d shell of Pu is wide enough to take in part of the neighbours' states, so its weight in the filled states and at the Fermi level can be too high.", "These states are calculated without spin–orbit coupling, which would split Te 5p.", "The remaining notes are on the crystal's structure and ground state.", "A partly filled 5f shell has several states in r²SCAN, and a calculation can end in one that is up to 0.1 eV per atom above the lowest, with another gap and another ranking of the magnetic orders. In our tests, r²SCAN's volumes for metals with moments on plutonium ran from 6% too small to 10% too large.", "The ground state's moments on plutonium are the spins alone, without the orbital moments that spin–orbit coupling brings. The real moments on plutonium, and their order, may be quite different, and in many such metals they vanish.", "DFT can miss strong correlation in the 5f bands of plutonium, so the real states at the Fermi level may be quite different.", "r²SCAN+rVV10 can give a metal moments that are too large, or that the real one lacks, and can choose the wrong order."], "values": {"filled_shells": {"K 3p": {"electrons_per_atom": 6.0, "centre_eV": -13.91, "lower_mark_eV": -14.0, "upper_mark_eV": -13.6}, "Cu 3d": {"electrons_per_atom": 9.7, "centre_eV": -2.39, "lower_mark_eV": -3.6, "upper_mark_eV": -1.0}, "Pu 6d": {"electrons_per_atom": 2.3, "centre_eV": null, "lower_mark_eV": null, "upper_mark_eV": -1.6}, "Pu 5f": {"electrons_per_atom": 5.1, "centre_eV": -1.48, "lower_mark_eV": -2.7, "upper_mark_eV": -0.5}, "Te 5s": {"electrons_per_atom": 1.8, "centre_eV": -10.96, "lower_mark_eV": -11.4, "upper_mark_eV": -7.8}, "Te 5p": {"electrons_per_atom": 4.6, "centre_eV": -2.38, "lower_mark_eV": -4.4, "upper_mark_eV": -0.5}, "S 3p": {"electrons_per_atom": 4.6, "centre_eV": -2.93, "lower_mark_eV": -4.2, "upper_mark_eV": -1.4}}, "states_at_the_fermi_level_per_eV_per_atom": 0.4, "mean_states_per_eV_per_atom_in_ranges_from_the_fermi_level": {"−1.5 to 0 eV": 0.8, "−0.3 to 0 eV": 0.31, "0 to 0.3 eV": 0.6, "0 to 1.5 eV": 0.33}, "shares_at_the_fermi_level_percent": {"Pu 5f": 75, "Te 5p": 11, "Cu 3d": 6, "S 3p": 3, "Pu 6d": 3, "the rest": 2}, "states_at_the_fermi_level_per_eV_per_atom_of_its_element": {"Cu 3d": 0.14, "Pu 6d": 0.075, "Pu 5f": 1.81, "Te 5s": 0.004, "Te 5p": 0.27, "S 3p": 0.04}}, "structure": {"cell": {"a": 8.503, "b": 4.027, "c": 9.612, "beta": 106.08}, "sites": [["K", "2e", 0.1841, 0.25, 0.2048], ["Cu", "2e", 0.0782, 0.25, 0.5889], ["Pu", "2e", 0.6696, 0.25, 0.154], ["Te", "2e", 0.7597, 0.25, 0.4827], ["S", "2e", 0.1181, 0.25, 0.8411], ["S", "2e", 0.5532, 0.25, 0.8596]], "relaxed_in": "r²SCAN+rVV10", "starting_structure": "a calculated one from the Open Quantum Materials Database"}, "ground_state": {"method": "r²SCAN+rVV10", "program": "our DFT code", "energy_above_hull_meV_per_atom": 23, "magnetic_order": "antiferromagnetic"}, "notes_on_the_results": {"notes": ["Part of Pu 6d lies far down, among the s bands, which pull its lower mark down to −12.6 eV, and can pull its centre too, which comes out at −4.85 eV, so neither is given as a value.", "Energies are from the Fermi level, and states are counted down to −12 eV, or −17 for K 3p, Pu 6d, Te 5s, Te 5p and S 3p. A shell may have gaps between its marks, so its centre is a mean and needn't be a level. Weight in a distant band can pull a mark far out, and the centre too.", "Within 1.5 eV of the Fermi level the density of states, per eV and atom and averaged over about 0.1 eV, is highest (1.44) at the lower end of that range. Unaveraged, it is under 0.002, as in a gap or a very light band, from about +1.29 to +1.54 eV."]}, "run_times": {"this_property": ["Our DFT code, r²SCAN+rVV10 single point with density of states (48 atoms, 108 k-points, 288-point k-mesh for the density of states, spin-polarised): 80 min on 16 vCPUs (Intel Xeon)."]}}